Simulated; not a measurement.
{"formula": "V4SnGeC2", "space_group": "P-6m2", "property": "plasma frequency and Fermi velocity", "method": {"name": "r²SCAN", "program": "The DFT code and BoltzTraP2 26.3.1", "known_error": "In our tests on 28 metals, its plasma frequencies missed the measured ones by 13% in the median and were mostly too high, most of all in the magnets Fe and FeSn, at 1.7 and 2.6 times the measured."}, "notes": ["BoltzTraP2 interpolated the bands from 192 irreducible k-points. The sums over the Fermi surface are at 300 K, without spin–orbit coupling. The plasma frequency is Drude's, unscreened. All electrons are taken to have one mean free path λ, which isn't calculated. Correlations that make electrons heavier are left out.", "These are the figures of the magnetic order that is given, and can change much with that order.", "The remaining notes are on the crystal's structure and ground state.", "r²SCAN puts grey tin, the reference for Sn, about 0.1 eV per atom too far below white tin, the metal (against the real difference in Mehl et al., arXiv:2010.07168). So a metal's formation energy can be about 0.1 eV too high for each Sn atom, as our fit to measured intermetallics also finds, with a wide scatter. That changes its energy above the hull only where elemental Sn is a competing phase."], "caution": "The crystal's structure or ground state is in some doubt; see the notes after the results.", "values": {"plasma_frequency_eV": 3.86, "rms_fermi_velocity_1e5_m_per_s": 3.55, "resistivity_times_mean_free_path_1e-16_ohm_m2": 12.8, "lowest_plasma_frequency_eV": 2.47, "highest_plasma_frequency_eV": 4.4, "resistivity_times_mean_free_path_along_best_axis_1e-16_ohm_m2": 9.85, "resistivity_times_mean_free_path_along_worst_axis_1e-16_ohm_m2": 31.9, "spin_polarisation_of_current_percent": -1}, "structure": {"cell": {"a": 3.053, "c": 12.47}, "sites": [["V", "2g", 0, 0, 0.3463], ["V", "2h", "1/3", "2/3", 0.1806], ["Sn", "1a", 0, 0, 0], ["Ge", "1d", "1/3", "2/3", 0.5], ["C", "2i", "2/3", "1/3", 0.2618]], "relaxed_in": "r²SCAN", "starting_structure": "a calculated one from the Open Quantum Materials Database"}, "ground_state": {"method": "r²SCAN", "program": "dft", "energy_above_hull_meV_per_atom": 57, "magnetic_order": "ferromagnetic", "kind_of_order_is_decided_in_this_method": false}, "notes_on_the_results": {"notes": ["The plasma frequency is 4.40 eV in the ab plane and 2.47 along c, with a root mean square of 3.86.", "The resistivity times λ is 9.85 × 10⁻¹⁶ Ω m² in the ab plane and 31.9 along c, with a harmonic mean of 12.8.", "The mean plasma frequency is 2.72 eV for the majority spin and 2.74 eV for the minority spin, which add in squares. In these sums the two spins have 0.34 and 0.23 states per eV and atom, with root-mean-square velocities of 3.23 and 3.99 × 10⁵ m/s. With one relaxation time, the current's spin polarisation is 1%, in favour of the minority spin.", "The remaining notes are on the crystal's structure and ground state.", "The magnetic order is undecided, since the lowest states are too close to rank with confidence. DFT often gives a metal weak moments that the real one lacks, so this one's may not be real."]}, "run_times": {"this_property": ["r²SCAN single point with band energies, 3 runs (8 atoms, 1,024 k-points, spin-polarised): from 16 s (bands at 81 k-points) to 30 s (bands at 320 k-points) on 16 vCPUs (AMD EPYC), summing to 68 s.", "BoltzTraP2, band interpolation and Boltzmann transport, 2 runs (8 atoms, 12 bands): 7 s (192 irreducible k-points) and 8 s (81 irreducible k-points) on 4 vCPUs (AMD EPYC).", "Together these used 19 vCPU-minutes."]}}